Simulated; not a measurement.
{"formula": "TmAu2In", "space_group": "Fm-3m", "property": "plasma frequency and Fermi velocity", "method": {"name": "r²SCAN", "program": "Our DFT code and BoltzTraP2 26.3.1", "known_error": "In our tests on 28 metals, its plasma frequencies missed the measured ones by 13% in the median and were mostly too high, most of all in the magnets Fe and FeSn, at 1.7 and 2.6 times the measured."}, "notes": ["BoltzTraP2 interpolated the bands from 220 irreducible k-points. The sums over the Fermi surface are at 300 K, without spin–orbit coupling. The plasma frequency is Drude's, unscreened. All electrons are taken to have one mean free path λ, which isn't calculated. Correlations that make electrons heavier are left out.", "The remaining notes are on the crystal's structure and ground state.", "Tm is calculated as trivalent, with its 4f electrons held in the core, so their moment and levels are left out. Its PAW file is pslibrary's, regenerated with an added f projector that was set by agreement with VASP.", "The ground state's values with spin–orbit coupling are our DFT code's without it, plus the changes that VASP finds in r²SCAN, since our DFT code can't add it with our PAW files that hold 4f electrons in the core."], "structure": {"cell": {"a": 6.879}, "sites": [["Tm", "4a", 0, 0, 0], ["Au", "8c", 0.25, 0.25, 0.25], ["In", "4b", 0.5, 0.5, 0.5]], "relaxed_in": "r²SCAN", "starting_structure": "a measured one from the Crystallography Open Database"}, "values": {"plasma_frequency_eV": 6.85, "rms_fermi_velocity_1e5_m_per_s": 9.71, "resistivity_times_mean_free_path_1e-16_ohm_m2": 11.0}, "ground_state": {"method": "r²SCAN", "program": "our DFT code", "energy_above_hull_meV_per_atom": 0, "magnetic_order_without_4f_moments": "none"}, "notes_on_the_results": {"notes": ["On their own k-mesh, these sums have 0.39 states per eV and atom at the Fermi level."]}, "run_times": {"this_property": ["Our DFT code, r²SCAN single point with band energies, 5 runs (4 atoms, 8×8×8 k-mesh): from 8 s (bands at 45 k-points) to 17 s (bands at 320 k-points) on 4 vCPUs (AMD EPYC), summing to 62 s.", "BoltzTraP2, band interpolation and Boltzmann transport, 3 runs (4 atoms, 4 bands): from 10 s (45 irreducible k-points) to 12 s (220 irreducible k-points) on 4 vCPUs (AMD EPYC), summing to 32 s.", "Together these used 6.3 vCPU-minutes."]}}